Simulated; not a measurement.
{"formula": "La3MoN5", "space_group": "I4/mcm", "property": "Seebeck coefficient against doping and temperature", "of": {"carriers": "electrons"}, "method": {"name": "Boltzmann equation at a constant relaxation time, on r²SCAN's bands with spin–orbit coupling", "program": "The DFT code and BoltzTraP2 26.3.1", "known_error": "In our tests on 18 doped crystals with gaps under 1 eV in r²SCAN, it missed 76 measured coefficients by 24 μV/K in the median, and nine in ten by under 100."}, "notes": ["BoltzTraP2 interpolated the bands from 214 k-points that symmetry leaves distinct, and misses further points near the edges by about 1 meV.", "Each mass is that of one parabolic band with as many electrons and the same conductivity or Seebeck coefficient. Those are of the electrons alone, and count the undoped crystal's own among them.", "The values without an axis are for grains of all orientations side by side.", "While one sign of carrier conducts, the coefficient depends on how the relaxation time changes with energy, and not on its length. The second set of values has scattering in proportion to the density of states, which in doped crystals missed measurements by more, nearly always falling short, and sometimes had the wrong sign.", "The highest power factor is sought among the dopings of 10¹⁷ to 10²¹ per cm³ that give the coefficient the carriers' own sign, and leave the Fermi level within 0.5 eV of the gap.", "Doping only moves the Fermi level in the static crystal's bands, which is crude at 10²¹ per cm³. Phonon drag and polarons are left out, and whether the crystal can be so doped or so heated isn't calculated."], "caution": "Some of these results are doubtful; see the notes after them.", "structure": {"cell": {"a": 6.937, "c": 11.738}, "sites": [["La", "4a", 0, 0, 0.25], ["La", "8h", 0.1783, 0.6783, 0], ["Mo", "4b", 0, 0.5, 0.25], ["N", "4c", 0, 0, 0], ["N", "16l", 0.149, 0.649, 0.3462]], "relaxed_in": "r²SCAN", "starting_structure": "a calculated one from the Open Quantum Materials Database"}, "values": {"net_doping_per_cm3": [1e+18, 1e+19, 1e+20, 1e+21], "seebeck_coefficient_microvolt_per_K": {"300 K": [-600, -403, -220, -82], "600 K": [-704, -508, -313, -135], "900 K": [-92, -518, -355, -163]}, "seebeck_coefficient_with_scattering_by_density_of_states_microvolt_per_K": {"300 K": [-509, -314, -139, -33], "600 K": [-630, -434, -243, -101], "900 K": [-162, -484, -316, -153]}, "seebeck_coefficient_by_axis_microvolt_per_K": {"a": {"300 K": [-598, -401, -216, -81], "600 K": [-702, -506, -311, -136], "900 K": [-35, -512, -354, -163]}, "c": {"300 K": [-611, -415, -236, -84], "600 K": [-712, -515, -319, -132], "900 K": [-435, -544, -358, -164]}}, "conductivity_over_relaxation_time_1e18_per_ohm_m_s": {"300 K": [0.024, 0.24, 2.3, 19], "600 K": [0.019, 0.19, 1.9, 16], "900 K": [0.051, 0.17, 1.6, 15]}, "conductivity_over_relaxation_time_by_axis_1e18_per_ohm_m_s": {"a": {"300 K": [0.03, 0.3, 2.8, 22], "600 K": [0.024, 0.23, 2.3, 20], "900 K": [0.066, 0.21, 2.0, 17]}, "c": {"300 K": [0.013, 0.13, 1.2, 12], "600 K": [0.011, 0.11, 1.1, 10], "900 K": [0.022, 0.099, 0.96, 8.7]}}, "undoped_seebeck_coefficient_microvolt_per_K": {"600 K": 145, "900 K": 163}, "undoped_seebeck_coefficient_with_scattering_by_density_of_states_microvolt_per_K": {"600 K": -8, "900 K": 74}, "undoped_seebeck_coefficient_by_axis_microvolt_per_K": {"a": {"600 K": 224, "900 K": 217}, "c": {"600 K": -464, "900 K": -253}}, "undoped_conductivity_over_relaxation_time_1e18_per_ohm_m_s": {"600 K": 0.0012, "900 K": 0.051}, "undoped_conductivity_over_relaxation_time_by_axis_1e18_per_ohm_m_s": {"a": {"600 K": 0.0016, "900 K": 0.068}, "c": {"600 K": 0.00041, "900 K": 0.018}}, "undoped_carriers_of_each_sign_per_cm3": {"600 K": 2.7e+16, "900 K": 1.2e+18}, "fermi_level_above_the_conduction_band_bottom_eV": {"300 K": [-0.11, -0.05, 0.02, 0.13], "600 K": [-0.29, -0.17, -0.05, 0.11], "900 K": [-0.45, -0.31, -0.13, 0.07]}, "conductivity_mass_in_electron_masses": {"300 K": [1.2, 1.2, 1.2, 1.5], "600 K": [1.5, 1.5, 1.5, 1.7], "900 K": [1.7, 1.7, 1.7, 1.9]}, "seebeck_mass_in_electron_masses": {"300 K": [2.3, 2.3, 2.4, 2.9], "600 K": [2.6, 2.6, 2.6, 2.6], "900 K": [2.4, 2.4, 2.4, 2.3]}, "highest_power_factor_over_relaxation_time_1e10_W_per_m_K2_s": {"300 K": 14, "600 K": 31, "900 K": 39}, "doping_at_that_power_factor_per_cm3": {"300 K": 4e+20, "600 K": 7e+20, "900 K": 8e+20}, "seebeck_coefficient_at_that_power_factor_microvolt_per_K": {"300 K": -127, "600 K": -162, "900 K": -179}, "gap_of_these_bands_eV": 0.97}, "ground_state": {"method": "r²SCAN", "program": "dft", "energy_above_hull_meV_per_atom": 12, "magnetic_order": "none"}, "notes_on_the_results": {"notes": ["The undoped crystal's own electrons and holes change the coefficient by 10 μV/K or more up to 10¹⁹ per cm³ at 900 K, and the second set's often at heavier doping and lower temperature too. Those values hang on the gap, and on giving electrons and holes the same relaxation time. r²SCAN usually makes a gap too narrow. HSE06 gives these bands a gap of 1.48 eV.", "The bands have a gap of 0.97 eV, against a gap of 1.00 eV without spin–orbit coupling. r²SCAN puts empty f bands too low and filled ones too high, so these results would be unreliable if the narrow f bands of La lay near a band edge, which this calculation doesn't tell.", "Within 0.3 eV of their bottom, the conduction bands have minima at a point near k = (0, 0, 0.43) (2 valleys) and at the zone-boundary point k = (0.5, 0.5, 0) (2 valleys, 0.05 eV higher). Here k is in the reciprocal axes of the conventional cell. Valleys with a barrier of under 15 meV between them count as one.", "The undoped values hang on the gap, and the coefficient above all on the assumption that electrons and holes have the same relaxation time. At 600 K the two sets disagree even in its sign, so the bands alone don't settle it. At 600 K they hold only for a perfect crystal, since a real one's defects can outnumber so few carriers. At 300 K the gap is too wide for the sums to give them.", "The remaining notes are on the crystal's structure and ground state.", "At its size, the gap in r²SCAN is typically 20 to 40% too narrow, by our tests, and can be under half the real one."]}, "run_times": {"this_property": ["r²SCAN+SOC single point with band energies, 3 runs (18 atoms, 75 k-points): from 30 s (bands at 99 k-points) to 56 s (bands at 21 k-points) on 16 vCPUs, summing to 2.0 min.", "BoltzTraP2, band interpolation and Boltzmann transport (18 atoms, 11 bands, 214 irreducible k-points): 4 s on 4 vCPUs (AMD EPYC).", "BoltzTraP2, band interpolation and search for valleys (18 atoms, 11 bands, 214 irreducible k-points): 2 s on 4 vCPUs (AMD EPYC).", "Together these used 32 vCPU-minutes."]}}